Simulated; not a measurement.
{"formula": "TmPO4", "space_group": "I4_1/amd", "property": "the elastic constants, and the bulk, shear and Young's moduli", "method": {"name": "small strains, starting from the crystal as relaxed in rev-vdW-DF2", "program": "VASP 6.6.1", "run_in": "rev-vdW-DF2", "as_run": ["VASP strained the relaxed crystal, in rev-vdW-DF2."], "in_general": "The cell is strained slightly along each independent direction, its atoms are relaxed, and the elastic constants are read from the stresses, in the ground state's own method and magnetic order. The moduli are Hill's means for a dense polycrystal at 0 K. They say how a perfect crystal gives at first, and nothing of when it yields or breaks. Our DFT code, VASP or ABINIT gives the forces and stresses, and our own scripts fit the constants to them. Outside our DFT code they also relax the atoms, and they correct VASP's stress for its cutoff.", "caveats": ["Our PAW files hold the 4f electrons of Tm in the core, as those of a trivalent ion, so its 4f moments and levels are left out unless a method treats that shell by name."]}, "notes": ["VASP strained the relaxed crystal, in rev-vdW-DF2."], "caution": "Some of these results are doubtful; see the notes after them.", "structure": {"origin_choice": 2, "cell": {"a": 6.824, "c": 5.982}, "sites": [["Tm", "4a", 0, 0.75, 0.125], ["P", "4b", 0, 0.25, 0.375], ["O", "16h", 0, 0.073, 0.2122]], "relaxed_in": "rev-vdW-DF2", "starting_structure": "a measured one from the Crystallography Open Database"}, "values": {"bulk_modulus_in_GPa": 157, "shear_modulus_in_GPa": 72, "Young's_modulus_in_GPa": 187}, "notes_on_the_results": {"notes": ["Elastic constants in GPa (atoms relaxed under strains of about 1%, x along a and y in the plane of a and b): C₁₁ = 299, C₁₂ = 32.5, C₁₃ = 101, C₃₃ = 380, C₄₄ = 82.5, C₆₆ = 21.2.", "A polycrystal, by Hill's mean: bulk modulus 157 GPa, shear modulus 71.7 GPa, Young's modulus 187 GPa, Poisson's ratio 0.30. The crystal is so anisotropic that the mean is only a rough guide, since Reuss's and Voigt's bounds put the shear modulus between 56.8 and 86.7 GPa."]}, "run_times": {"this_calculation": ["The learned potential PET-OMat, finite-difference Hessian to precondition DFT's relaxation, 4 runs (12 atoms): 9 to 12 s each on 4 vCPUs (Intel Xeon), summing to 44 s.", "VASP, rev-vdW-DF2 relaxation in a fixed cell for the elastic constants, 4 runs (12 atoms, 5×5×5 k-mesh): from 87 s (2 steps) to 2.6 min (3 steps) on 16 vCPUs, summing to 8.1 min.", "Together these used 2.2 vCPU-hours."]}}